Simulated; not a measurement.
{"formula": "ZrTiZnAl", "space_group": "P4mm", "property": "magnetic ground state among collinear orders", "method": {"name": "r²SCAN", "program": "dft", "known_error": "On metals with no moment on V to Ni or in an f shell in our tests, it told rightly whether a magnet has a net moment or is an antiferromagnet in 4 of 7, gave moments to 7 of 18 that have no magnetic order, and made weak magnets' moments several times too large. Its competing phases and elements may have used any of our builds. Put on one zero, their energies agreed within 0.13 meV per atom in nine of ten, but about one magnetic run in fifty ended in another state."}, "notes": ["The moments are spins alone, and a site's is that within a sphere whose radius is about 0.4 of its atom's shortest bond.", "The polarisation is averaged over about 0.1 eV.", "r²SCAN can give a metal moments that are too large, or that the real one lacks, and can choose the wrong order."], "caution": "Some of these results are doubtful; see the notes after them.", "values": {"magnetic_order": "ferromagnetic", "kind_of_order_is_decided_in_this_method": false, "net_moment_μB_per_formula_unit": 1.03, "magnetisation_T": 0.17, "site_moments_μB": {"Zr": 0.05, "Ti": 0.75}, "spin_polarisation_at_fermi_level_percent": 14, "list_of_orders": [{"order": "parallel spins", "energy_meV_per_magnetic_atom": 0}, {"order": "spins opposed in none of the Ti–Ti pairs at 2.95 Å, none at 4.17 Å and all at 7.96 Å", "energy_meV_per_magnetic_atom": 1.1}, {"order": "spins opposed in 1/4 of the Ti–Ti pairs at 2.95 Å, half at 4.17 Å and none at 7.96 Å", "energy_meV_per_magnetic_atom": 12.6}, {"order": "spins opposed in half of the Ti–Ti pairs at 2.95 Å, half at 4.17 Å and all at 7.96 Å (0.6 μB on Ti)", "energy_meV_per_magnetic_atom": 28}, {"order": "spins opposed in all of the Ti–Ti pairs at 2.95 Å, none at 4.17 Å and none at 7.96 Å (0.4 μB on Ti)", "energy_meV_per_magnetic_atom": 46}]}, "structure": {"cell": {"a": 2.947, "c": 7.969}, "sites": [["Zr", "1a", 0, 0, 0], ["Ti", "1a", 0, 0, 0.4916], ["Zn", "1b", 0.5, 0.5, 0.2584], ["Al", "1b", 0.5, 0.5, 0.7344]], "relaxed_in": "r²SCAN", "starting_structure": "a calculated one from the Alexandria database"}, "ground_state": {"method": "r²SCAN", "program": "dft", "energy_above_hull_meV_per_atom": 70}, "notes_on_the_results": {"notes": ["By their coarse meshes of k-points, the list's energies can be several meV off.", "The magnetic order is undecided, since the lowest states are too close to rank with confidence. One of them has opposed spins and no net moment, and the values are for another.", "This is the lowest state found from nine collinear starts. The list's distances and energies, per Ti, are from rougher runs with fewer k-points, on the structure relaxed from parallel spins. With the full k-points, and relaxed only where that promised a gain, the best other state lies 2.5 meV per Ti higher. The list leaves out further states, from +33 up."]}}